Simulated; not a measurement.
{"formula": "BiGaO3", "space_group": "P4mm", "property": "dielectric response", "method": {"name": "r²SCAN perturbation theory, at 0 K", "program": "dft", "known_error": "In our tests of r²SCAN on salts of Pb or Bi, without spin–orbit coupling, no electronic permittivity under 10 was compared with a measurement."}, "notes": ["r²SCAN can greatly overstate the polar distortion of a salt of Pb or Bi, and the frequencies and the static permittivity may then be well off.", "The indices and the reflectance, at normal incidence, hold well below the gap and above the vibrations, and the polarisability is by Clausius and Mossotti's relation. A single permittivity is a mean over directions, and the single index and the reflectance follow from the mean electronic permittivity. The principal indices are listed lowest first, and the birefringence is their spread.", "Tensors have x along a and y in the plane of a and b, and a Born tensor is that of the atom at its site's listed position, with a row for each direction of the field. An element's sites are numbered in the structure's order.", "The listed frequencies are harmonic, at Γ and transverse, with each degenerate set given once, and a negative one is imaginary. Stability away from Γ wasn't calculated.", "The remaining notes are on the crystal's structure and ground state.", "With spin–orbit coupling a gap in r²SCAN is usually too narrow, so it needn't be nearer the real one than the gap without."], "caution": "The crystal's structure or ground state is in some doubt; see the notes after the results.", "values": {"static_permittivity": null, "electronic_permittivity": 5.33, "ionic_permittivity": null, "refractive_index": 2.31, "principal_refractive_indices": [2.132, 2.393, 2.393], "birefringence": 0.26, "reflectance_below_the_gap": 0.157, "electronic_polarisability_Å3_per_formula_unit": 9.04, "static_permittivity_tensor": null, "electronic_permittivity_tensor": [[5.72, 0, 0], [0, 5.72, 0], [0, 0, 4.55]], "born_charges_e": [{"site": "Bi", "mean": 4.66, "tensor": [[5.49, 0, 0], [0, 5.49, 0], [0, 0, 3.01]]}, {"site": "Ga", "mean": 3.18, "tensor": [[2.98, 0, 0], [0, 2.98, 0], [0, 0, 3.6]]}, {"site": "O1", "mean": -2.73, "tensor": [[-2.88, 0, 0], [0, -2.88, 0], [0, 0, -2.43]]}, {"site": "O2", "mean": -2.56, "tensor": [[-3.1, 0, 0], [0, -2.49, 0], [0, 0, -2.09]]}], "infrared_active_frequencies_cm-1": [-45, 203, 232, 352, 420, 612, 656], "permittivity_that_each_adds": null, "other_optical_frequencies_cm-1": [339], "highest_polar_longitudinal_frequency_cm-1": 704}, "structure": {"cell": {"a": 3.675, "c": 4.746}, "sites": [["Bi", "1a", 0, 0, 0], ["Ga", "1b", 0.5, 0.5, 0.4394], ["O", "1b", 0.5, 0.5, 0.8218], ["O", "2c", 0.5, 0, 0.2947]], "relaxed_in": "r²SCAN", "starting_structure": "a calculated one from the Open Quantum Materials Database"}, "ground_state": {"method": "r²SCAN", "program": "dft", "energy_above_hull_meV_per_atom": 35, "magnetic_order": "none"}, "notes_on_the_results": {"notes": ["The static permittivity is too unsure to count as a result. A vibration at Γ is imaginary, at 45i cm⁻¹, so in r²SCAN the crystal would distort, unless zero-point motion or heat holds it. The ions' response holds only at a minimum. Moving the atoms along the vibration at 45i cm⁻¹ would lower the space group to Cm or Pm, or further, depending on how its components are combined. From the electrons and the real vibrations alone, the static permittivity would be 16.3 in the plane of a and b and 9.34 along c, with a mean of 14.0.", "The lowest optical vibration's kinetic energy is 52% O, 30% Bi and 17% Ga, and the highest one's 91% O.", "By site, the lowest vibration's kinetic energy is 41% O1, 30% Bi, 17% Ga and 11% O2.", "The remaining notes are on the crystal's structure and ground state.", "Another structure of this formula, a measured one (COD 4002370) in space group Pcca, lies 19 meV per atom below the crystal.", "Without spin–orbit coupling, a wide gap in r²SCAN of an oxide of Bi is typically within about 10% of the measured edge of absorption."]}, "run_times": {"this_property": ["r²SCAN DFPT Γ-point phonons, permittivity and Born charges with their ground state (5 atoms, 150 k-points, further k-points of its own for the field's response): 31 s on 4 vCPUs (AMD EPYC)."]}}